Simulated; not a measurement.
{"formula": "Zr4InBiN2", "space_group": "P-6m2", "property": "plasma frequency and Fermi velocity", "method": {"name": "r²SCAN", "program": "The DFT code and BoltzTraP2 26.3.1", "known_error": "In our tests on 28 metals, its plasma frequencies missed the measured ones by 13% in the median and were mostly too high, most of all in the magnets Fe and FeSn, at 1.7 and 2.6 times the measured."}, "notes": ["BoltzTraP2 interpolated the bands from 120 irreducible k-points. The sums over the Fermi surface are at 300 K, without spin–orbit coupling. The plasma frequency is Drude's, unscreened. All electrons are taken to have one mean free path λ, which isn't calculated. Correlations that make electrons heavier are left out."], "structure": {"cell": {"a": 3.377, "c": 14.453}, "sites": [["Zr", "2g", 0, 0, 0.3352], ["Zr", "2h", "1/3", "2/3", 0.1692], ["In", "1a", 0, 0, 0], ["Bi", "1d", "1/3", "2/3", 0.5], ["N", "2i", "2/3", "1/3", 0.2502]], "relaxed_in": "r²SCAN", "starting_structure": "a calculated one from the Open Quantum Materials Database"}, "values": {"plasma_frequency_eV": 4.41, "rms_fermi_velocity_1e5_m_per_s": 4.82, "resistivity_times_mean_free_path_1e-16_ohm_m2": 13.1, "lowest_plasma_frequency_eV": 2.18, "highest_plasma_frequency_eV": 5.18, "resistivity_times_mean_free_path_along_best_axis_1e-16_ohm_m2": 9.54, "resistivity_times_mean_free_path_along_worst_axis_1e-16_ohm_m2": 52.7}, "ground_state": {"method": "r²SCAN", "program": "dft", "energy_above_hull_meV_per_atom": 106, "magnetic_order": "none"}, "notes_on_the_results": {"notes": ["The plasma frequency is 5.18 eV in the ab plane and 2.18 along c, with a root mean square of 4.41. On their own k-mesh, these sums have 0.57 states per eV and atom at the Fermi level.", "The resistivity times λ is 9.54 × 10⁻¹⁶ Ω m² in the ab plane and 52.7 along c, with a harmonic mean of 13.1."]}, "run_times": {"this_property": ["r²SCAN single point with band energies, 2 runs (8 atoms, 432 k-points): 31 s (bands at 72 k-points) and 39 s (bands at 120 k-points) on 4 vCPUs (Intel Xeon).", "r²SCAN single point with band energies (8 atoms, 432 k-points, bands at 320 k-points): 15 s on 16 vCPUs (AMD EPYC).", "BoltzTraP2, band interpolation and Boltzmann transport, 2 runs (8 atoms, 8 bands): 6 s (72 irreducible k-points) and 7 s (120 irreducible k-points) on 4 vCPUs (AMD EPYC).", "Together these used 9.5 vCPU-minutes."]}}